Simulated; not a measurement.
{"formula": "LiYCdBr6", "space_group": "P-31c", "property": "Bader charges", "method": {"name": "r²SCAN+rVV10, with Bader's analysis of the density", "program": "our DFT code", "known_error": "In our tests on over 100 crystals, our DFT code's and VASP's mean charges of an element differed by 0.01 e in the median, and by about 0.3 e at most, in perchlorates, where our DFT code's match a calculation with all the electrons."}, "notes": ["A Bader charge is not an oxidation state: in a salt it's usually smaller, and in an alloy it also counts how the atoms share the space.", "Our own script averages the atoms' charges, and gives any maximum of the density on a bond between two like atoms of a non-metal or metalloid to those atoms.", "The remaining notes are on the crystal's structure and ground state.", "The gap of a halide in r²SCAN+rVV10 is typically 25 to 35% too narrow, by our tests."], "structure": {"cell": {"a": 6.891, "c": 12.517}, "sites": [["Li", "2b", 0, 0, 0], ["Y", "2c", "1/3", "2/3", 0.25], ["Cd", "2d", "2/3", "1/3", 0.25], ["Br", "12i", -0.0019, 0.3358, 0.1229]], "relaxed_in": "r²SCAN+rVV10", "starting_structure": "a calculated one from the Alexandria database"}, "values": {"mean_charges_e": {"Li": 0.92, "Y": 2.1, "Cd": 1.09, "Br": -0.69}, "mean_basin_volumes_Å3": {"Li": 4.2, "Y": 14.6, "Cd": 16.8, "Br": 36.9}}, "ground_state": {"method": "r²SCAN+rVV10", "program": "our DFT code", "energy_above_hull_meV_per_atom": 26, "magnetic_order": "none"}, "run_times": {"this_property": ["Our DFT code, r²SCAN+rVV10 single point with Bader charges (18 atoms, 75 k-points): 58 s on 4 vCPUs (Intel Xeon)."]}}